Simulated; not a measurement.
{"formula": "TlTbTe2", "space_group": "R-3m", "property": "large polarons", "method": {"name": "r²SCAN+rVV10, by Fröhlich's model and Feynman's solution of it, from the band masses, the Born charges and the vibrations at Γ, with the response to a field in r²SCAN", "program": "our DFT code", "known_error": "In our tests on six simple semiconductors and halides, the electrons' coupling lay within 20% of the value that follows from measurements in five (listed by Devreese, arXiv:cond-mat/0004497) and was half of it in CuCl (whose measured phonon we took from memory), and holes, edges of d or f bands and compounds of Pb, Bi or Po weren't tested; none of those tests used our PAW files with 4f in the core."}, "notes": ["Spin–orbit coupling is left out. Where an edge is made of the levels of Tl or Te, other than s levels, it can change that carrier's mass severalfold, and the other values change with the mass.", "With 4f held in the core, the band edges are those of the other electrons, and the real crystal may have a 4f level between them.", "Masses are in electron masses, at the polar phonons' energy from each band edge, and α is the Fröhlich coupling. The model leaves out short-range forces, which can trap a carrier whatever its α.", "Here k is in the reciprocal vectors of the cell that is given.", "The remaining notes are on the crystal's structure and ground state.", "Tb is calculated as trivalent, with its 4f electrons held in the core, so their moment and levels are left out. Its PAW file is pslibrary's, regenerated with an added f projector that was set by agreement with VASP.", "Without spin–orbit coupling, a narrow gap in r²SCAN+rVV10 of a compound of Sb, Te, Hg or Tl can be too wide as well as too narrow.", "With spin–orbit coupling a gap in r²SCAN+rVV10 is usually too narrow, so it needn't be nearer the real one than the gap without.", "The ground state's values with spin–orbit coupling are our DFT code's without it, plus the changes that VASP finds in r²SCAN, since our DFT code can't add it with our PAW files that hold 4f electrons in the core."], "caution": "Some of these results are doubtful; see the notes after them.", "structure": {"cell": {"a": 4.416, "c": 24.267}, "sites": [["Tl", "3a", 0, 0, 0], ["Tb", "3b", 0, 0, 0.5], ["Te", "6c", 0, 0, 0.2388]], "relaxed_in": "r²SCAN+rVV10", "starting_structure": "a calculated one from the Materials Project"}, "values": {"electron_frohlich_coupling": 1.8, "electron_polaron_binding_meV": 29, "electron_polaron_mass_m_e": 0.93, "hole_frohlich_coupling": 0.825, "hole_polaron_binding_meV": 13, "hole_polaron_mass_m_e": 0.24, "mean_longitudinal_polar_phonon_meV": 16}, "ground_state": {"method": "r²SCAN+rVV10", "program": "our DFT code", "energy_above_hull_meV_per_atom": 0, "magnetic_order_without_4f_moments": "none"}, "notes_on_the_results": {"notes": ["ε∞ is 9.05 and ε₀ is 20.4, and 1/ε∞ − 1/ε₀, as a mean over directions, is 0.0614. The longitudinal polar modes that screen most lie between 9 and 20 meV.", "Electrons, at the zone-boundary point k = (0, 0.5, 1): the conductivity mass is 0.54, and α uses ⟨√m⟩² = 0.95. Summed over the polar modes, α is 1.80, and with a mean phonon of 16 meV the length √(ħ/2mω) is 16.1 Å. The polaron is bound by 28.6 meV, and its mass is 0.93. With the band's anisotropy, the coupling adds to the polaron's mass, to first order, as α = 2.85 would in a round band. By direction and band, the masses run from about 0.21 to 6.9 or more, so one mass stands for them only roughly.", "Holes, at the zone-boundary point k = (0, 0, 1.5): the conductivity mass is 0.20, and α uses ⟨√m⟩² = 0.20. Summed over the polar modes, α is 0.83, and with a mean phonon of 16 meV the length √(ħ/2mω) is 34.2 Å. The polaron is bound by 13.2 meV, and its mass is 0.24.", "Each band within 0.12 eV of an edge is calculated out to 0.4 Å⁻¹ from it, and interpolated smoothly between the calculated directions. The conductivity mass is from the carriers' mean squared speed in those bands, by Boltzmann's weights. Their kT is set to two fifths of the phonons' energy, so that a parabolic band's current would be carried at that energy.", "For the coupling and the range of masses, a band is taken as a parabola in each direction, which understates α and the polaron's mass where it flattens further out. Where it doesn't reach the phonons' energy, the parabola is fitted where it comes nearest to that, and is rough. In the coupling, a split-off band counts by its Boltzmann factor at 300 K, or is left out if it's over 0.04 eV away and flat in some direction. A polaron's mass is the conductivity mass times the factor that Feynman's whole solution gives for the ellipsoid that best fits its band.", "With so narrow a calculated gap, ε∞ and a light band's mass can be far off, and the polarons' values with them.", "The remaining notes are on the crystal's structure and ground state.", "The ground state's band edges weren't searched for again with spin–orbit coupling, so its gap with that may be too wide."]}, "run_times": {"this_property": ["Our DFT code, r²SCAN+rVV10 finite-difference Γ-point phonons with their ground state (4 atoms, 108 k-points): 54 s on 16 vCPUs (AMD EPYC).", "Our DFT code, r²SCAN DFPT permittivity and Born charges with their ground state (4 atoms, 108 k-points, 864-point k-mesh for the field's response in a reduced basis, 1,176-point k-mesh for the sum of the electric susceptibility): 2.3 min on 4 vCPUs (AMD EPYC).", "Our DFT code, r²SCAN+rVV10 single point with band energies, 2 runs (4 atoms, 196 k-points): 8 s (bands at 56 k-points) and 9 s (bands at 98 k-points) on 4 vCPUs (AMD EPYC).", "Together these used 25 vCPU-minutes."]}}